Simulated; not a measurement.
{"formula": "LaTa3O9", "space_group": "C2/m", "property": "quasiparticle band gap", "method": {"name": "G₀W₀ from r²SCAN, without phonons or spin–orbit coupling, but for the values that name the coupling", "program": "dft", "known_error": "In our tests on 47 oxides of early transition metals, G₀W₀ from r²SCAN was nearly always too wide: by 0.3 eV on average against ten band gaps, and by 1.2 against 37 edges of absorption. With Ti, V or Cr that is probably partly because our basis is incomplete."}, "notes": ["Whether the gap is direct is left open, since the calculated cell is nearly 3 copies of a smaller one, whose bands it folds together.", "For the gap with spin–orbit coupling, each band edge is moved as the coupling moves it in r²SCAN.", "Excitons absorb light below this gap: by some tens of meV in a covalent semiconductor, by up to several tenths of an eV in an oxide, and by 1 to 4 eV where molecular ions or separate groups, such as NO₂⁻ or VO₄³⁻, hold them.", "The DFT code gives the quasiparticle levels, and our own scripts extrapolate them in plane waves and k-points and interpolate them onto a denser mesh of k-points."], "values": {"band_gap_eV": 4.15, "gap_type": null, "least_direct_gap_eV": null, "numerical_error_eV": 0.08, "quasiparticle_weight_at_valence_top": 0.75, "quasiparticle_weight_at_conduction_bottom": 0.81, "gap_between_the_same_states_in_r²SCAN_eV": 2.86, "gap_between_the_same_states_with_bare_exchange_eV": 12.8, "band_gap_with_spin_orbit_eV": 4.1}, "measured": ["Measured on LaTa3O9 (perovskite): band gap 3.87 eV."], "structure": {"cell": {"a": 16.651, "b": 5.541, "c": 9.689, "beta": 125.02}, "sites": [["La", "4i", 0.1681, 0, 0.0008], ["Ta", "4i", 0.0846, 0, 0.2518], ["Ta", "4i", 0.2473, 0, 0.734], ["Ta", "4i", 0.424, 0, 0.26], ["O", "2a", 0, 0, 0], ["O", "2d", 0, 0.5, 0.5], ["O", "4i", 0.1656, 0, 0.4963], ["O", "4i", 0.3248, 0, 0.0004], ["O", "8j", 0.0091, 0.2406, 0.7673], ["O", "8j", 0.165, 0.2412, 0.233], ["O", "8j", 0.1734, 0.2495, 0.7703]], "relaxed_in": "r²SCAN", "starting_structure": "a calculated one from the Materials Project"}, "ground_state": {"method": "r²SCAN", "program": "dft", "energy_above_hull_meV_per_atom": 16, "band_gap_eV": 2.86, "band_gap_with_spin_orbit_eV": 2.81, "magnetic_order": "none"}, "notes_on_the_results": {"notes": ["On 16 k-points, with the screening and the empty bands cut off at 100 eV, G₀W₀'s gap is an unconverged 3.75 eV. Extrapolating the mesh, from 9 and 16 points, changes that by 0.00 eV. Extrapolating the basis, by runs with harder PAW files and cutoffs of up to 260 eV on a coarser mesh, and by a remainder that is fitted to higher cutoffs in small cells, changes it by +0.40 eV. The numerical error is about ±0.08 eV, mostly from the basis.", "The remaining notes are on the crystal's structure and ground state.", "The crystal lies 16 meV per atom above another structure of this formula, one built by analogy with a form of PrTa₃O₉, in space group P2_1/m.", "Another structure of this formula, a measured one (COD 1540895) in space group Pnma, lies 12 meV per atom below the crystal."]}, "run_times": {"this_property": ["G₀W₀@r²SCAN quasiparticle energies with their ground state, 4 runs (26 atoms): from 16 s (9 k-points, 935 bands, 100 eV screening cutoff) to 38 s (4 k-points, 1,908 bands, 165 eV screening cutoff) on 16 vCPUs, summing to 96 s.", "G₀W₀@r²SCAN quasiparticle energies with their ground state (26 atoms, 4 k-points, 935 bands, 100 eV screening cutoff): 70 s on 4 vCPUs (Intel Xeon).", "G₀W₀@r²SCAN quasiparticle energies with their ground state (26 atoms, 4 k-points, 3,631 bands, 260 eV screening cutoff): 2.7 min on 60 vCPUs (Intel Xeon).", "r²SCAN single point with band energies, 2 runs (26 atoms, 36 k-points): 28 s (bands at 1 k-point) and 32 s (bands at 7 k-points) on 4 vCPUs (Intel Xeon).", "r²SCAN+SOC single point with band energies (26 atoms, 36 k-points, with a search for the band edges over many further k-points): 59 s on 16 vCPUs (AMD EPYC).", "Together these used 3.6 vCPU-hours."]}}